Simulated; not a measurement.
{"formula": "KCaBr2Cl", "space_group": "Cmcm", "property": "effective masses", "method": {"name": "r²SCAN+rVV10 without spin–orbit coupling or phonons, as the bare bands' conductivity masses, averaged over each edge's carriers at 300 K", "program": "The DFT code and BoltzTraP2 26.3.1", "known_error": "In our tests against HSE06 with spin–orbit coupling, r²SCAN's mean masses were 8% off for the electrons of 12 semiconductors and 13% off for the holes of nine, which were mostly too light."}, "notes": ["A carrier's mass is the harmonic mean over directions.", "The distance to the next band is the least at one k-point, among the states within 0.1 eV of the edge.", "A density-of-states mass gives the effective density of states at 300 K, and can lie under the conductivity mass where a band isn't parabolic.", "Coordinates of k are in the reciprocal axes of the conventional cell.", "The remaining notes are on the crystal's structure and ground state.", "The gap of a halide in r²SCAN+rVV10 is typically 25 to 35% too narrow, by our tests."], "structure": {"cell": {"a": 4.218, "b": 13.89, "c": 10.166}, "sites": [["K", "4c", 0, 0.265, 0.25], ["Ca", "4a", 0, 0, 0], ["Br", "8f", 0, 0.3633, 0.5577], ["Cl", "4c", 0, 0.9309, 0.25]], "relaxed_in": "r²SCAN+rVV10", "starting_structure": "a calculated one, made by putting other elements into a structure from the Materials Project or the Crystallography Open Database and relaxing it with the learned potential PET-OMat"}, "values": {"electron_mass_mₑ": 0.76, "electron_masses_by_direction_mₑ": {"along a": 0.44, "along b": 0.92, "along c": 1.8}, "electron_density_of_states_mass_mₑ": 0.87, "effective_density_of_conduction_states_at_300_K_per_cm3": 2e+19, "conduction_bottom_at": "zone-boundary point k = (0, 1, 0)", "distance_to_the_next_conduction_band_eV": 0.2, "hole_mass_mₑ": 2.1, "hole_masses_by_direction_mₑ": {"along c": 1.4, "along b": 2.3, "along a": 3.6}, "hole_density_of_states_mass_mₑ": 1.9, "effective_density_of_valence_states_at_300_K_per_cm3": 6.5e+19, "valence_top_at": "Γ", "distance_to_the_next_valence_band_eV": 0.08}, "ground_state": {"method": "r²SCAN+rVV10", "program": "dft", "energy_above_hull_meV_per_atom": 0, "magnetic_order": "none"}, "run_times": {"this_property": ["r²SCAN+rVV10 single point with band energies (10 atoms, 48 k-points, bands at 42 k-points): 16 s on 4 vCPUs (Intel Xeon).", "r²SCAN+rVV10 single point with band energies, 4 runs (10 atoms, 48 k-points): from 6 s (bands at 222 k-points) to 22 s (bands at 320 k-points) on 16 vCPUs, summing to 61 s.", "BoltzTraP2, band interpolation and Boltzmann transport (10 atoms, 8 bands, 475 irreducible k-points): 5 s on 4 vCPUs (AMD EPYC).", "Together these used 18 vCPU-minutes."]}}